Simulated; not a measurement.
{"formula": "Ba6Pd2Ge", "space_group": "Fmmm", "property": "electric field gradients and quadrupole couplings", "method": {"name": "r²SCAN+rVV10", "program": "our DFT code", "known_error": "In our tests on 74 crystals, 83 quadrupole couplings of various elements lay typically 10% from the measured ones, and within 25% four times in five, though small ones can be far off."}, "notes": ["The gradients are for atoms at rest. Vzz is the tensor's principal value of largest size. A coupling is the size of eQVzz/h, for the isotope's tabulated quadrupole moment Q (Stone, IAEA, INDC(NDS)-0833, 2021). A site's number counts its element's sites in the structure's order.", "The gradient at Pd is what is left of large parts that cancel. In our repeats of gradients over 0.3 × 10²¹ V/m² that passed our other checks, our DFT code's and VASP's sizes differed by over a quarter at 3 of 36 sites of Pd and 12 of 55 of Pt."], "caution": "Some of these results are doubtful; see the notes after them.", "values": {"sites": {"Ba1": {"Vzz_1e21_V_per_m2": -3.85, "asymmetry": 0.75, "Vzz_axis": "along a", "isotope": "137Ba", "quadrupole_coupling_size_MHz": 22.0, "highest_NQR_line_MHz": 12.0}, "Ba2": {"Vzz_1e21_V_per_m2": -3.37, "asymmetry": 0.71, "Vzz_axis": "towards a neighbouring Ge", "isotope": "137Ba", "quadrupole_coupling_size_MHz": 19.2, "highest_NQR_line_MHz": 10.4}, "Pd": {"Vzz_1e21_V_per_m2": 1.3, "asymmetry": 0.7, "isotope": "105Pd", "quadrupole_coupling_size_MHz": 20.7, "highest_NQR_line_MHz": 5.77}, "Ge": {"Vzz_1e21_V_per_m2": -2.73, "asymmetry": 0.96, "isotope": "73Ge", "quadrupole_coupling_size_MHz": 12.9, "highest_NQR_line_MHz": 1.98}}}, "structure": {"cell": {"a": 5.612, "b": 15.513, "c": 16.773}, "sites": [["Ba", "8h", 0, 0.3806, 0], ["Ba", "16m", 0, 0.116, 0.1687], ["Pd", "8i", 0, 0, 0.3366], ["Ge", "4a", 0, 0, 0]], "relaxed_in": "r²SCAN+rVV10", "starting_structure": "a calculated one from the Alexandria database"}, "ground_state": {"method": "r²SCAN+rVV10", "program": "our DFT code", "energy_above_hull_meV_per_atom": 77, "magnetic_order": "none"}, "notes_on_the_results": {"notes": ["At Pd and Ge, a coarser mesh of k-points may change the gradient by up to a quarter, or by 0.04 × 10²¹ V/m² where it is small.", "Where the asymmetry is near 1, Vzz's sign and axis say little."]}, "run_times": {"this_property": ["Our DFT code, r²SCAN+rVV10 single point with electric field gradients, 2 runs (9 atoms): 20 s (1,215 k-points) and 27 s (648 k-points) on 16 vCPUs."]}}